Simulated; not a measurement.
{"formula": "Ba2PdBi3", "space_group": "Pmm2", "property": "plasma frequency and Fermi velocity", "method": {"name": "r²SCAN+rVV10", "program": "The DFT code and BoltzTraP2 26.3.1", "known_error": "In our tests on 28 metals, its plasma frequencies missed the measured ones by 13% in the median and were mostly too high, most of all in the magnets Fe and FeSn, at 1.7 and 2.6 times the measured."}, "notes": ["BoltzTraP2 interpolated the bands from 441 irreducible k-points. The sums over the Fermi surface are at 300 K, without spin–orbit coupling. The plasma frequency is Drude's, unscreened. All electrons are taken to have one mean free path λ, which isn't calculated. Correlations that make electrons heavier are left out."], "values": {"plasma_frequency_eV": 2.54, "rms_fermi_velocity_1e5_m_per_s": 4.92, "resistivity_times_mean_free_path_1e-16_ohm_m2": 38.0, "lowest_plasma_frequency_eV": 2.17, "highest_plasma_frequency_eV": 2.84, "resistivity_times_mean_free_path_along_best_axis_1e-16_ohm_m2": 31.8, "resistivity_times_mean_free_path_along_worst_axis_1e-16_ohm_m2": 49.5}, "structure": {"cell": {"a": 4.799, "b": 4.999, "c": 8.781}, "sites": [["Ba", "1a", 0, 0, 0], ["Ba", "1b", 0, 0.5, 0.4835], ["Pd", "1c", 0.5, 0, 0.301], ["Bi", "1c", 0.5, 0, 0.6093], ["Bi", "1d", 0.5, 0.5, 0.1845], ["Bi", "1d", 0.5, 0.5, 0.8193]], "relaxed_in": "r²SCAN+rVV10", "starting_structure": "a calculated one from the Alexandria database"}, "ground_state": {"method": "r²SCAN+rVV10", "program": "dft", "energy_above_hull_meV_per_atom": 82, "magnetic_order": "none"}, "notes_on_the_results": {"notes": ["The plasma frequency is 2.84 eV along a, 2.58 along c and 2.17 along b, with a root mean square of 2.54. On their own k-mesh, these sums have 0.36 states per eV and atom at the Fermi level.", "The resistivity times λ is 31.8 × 10⁻¹⁶ Ω m² along a, 36.6 along c and 49.5 along b, with a harmonic mean of 38.0."]}, "run_times": {"this_property": ["r²SCAN+rVV10 single point with band energies (6 atoms, 192 k-points, bands at 72 k-points): 22 s on 4 vCPUs (AMD EPYC).", "r²SCAN+rVV10 single point with band energies, 4 runs (6 atoms, 192 k-points): from 11 s (bands at 183 k-points) to 19 s (bands at 320 k-points) on 16 vCPUs (AMD EPYC), summing to 58 s.", "BoltzTraP2, band interpolation and Boltzmann transport, 3 runs (6 atoms, 4 bands): from 3 s (72 irreducible k-points) to 4 s (441 irreducible k-points) on 4 vCPUs (Intel Xeon), summing to 11 s.", "Together these used 18 vCPU-minutes."]}}